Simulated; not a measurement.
{"formula": "Na2Sn3F8", "space_group": "P1", "property": "Mössbauer parameters", "of": {"nucleus": "119Sn"}, "method": {"name": "r²SCAN", "program": "dft", "known_error": "In our tests its isomer shifts missed 27 measured ones by 0.12 mm/s on average, and its splittings were typically a quarter off, and too large for tin(II)."}, "notes": ["The parameters are for atoms at rest. Velocities are for the γ ray of 23.87 keV. The splitting has the sign of eQVzz, for the excited level's tabulated quadrupole moment Q of −132 mb (Stone, IAEA, INDC(NDS)-0833, 2021). A site's number counts its element's sites in the structure's order.", "The isomer shift is against CaSnO₃ or SnO₂, from the density at the nucleus by a straight line that is fitted to the measured shifts of 27 sites. How well it ranks similar crystals hasn't been tested.", "Spin–orbit coupling is left out, which can move the gradients at and beside Sn. In our tests it moved some heavy elements' by next to nothing, and Bi's in Bi₂Se₃ by over half.", "The remaining notes are on the crystal's structure and ground state.", "The gap of a halide in r²SCAN is typically 25 to 35% too narrow, by our tests."], "structure": {"cell": {"a": 4.434, "b": 5.877, "c": 9.029, "alpha": 76.82, "beta": 80.81, "gamma": 86.52}, "sites": [["Na", "1a", 0, 0, 0], ["Na", "1a", 0.1915, 0.5728, 0.8044], ["Sn", "1a", 0.4407, 0.3808, 0.14], ["Sn", "1a", 0.631, 0.1359, 0.6701], ["Sn", "1a", 0.9173, 0.7377, 0.4162], ["F", "1a", 0.3775, 0.6976, 0.9917], ["F", "1a", 0.4468, 0.2236, 0.9519], ["F", "1a", 0.5101, 0.7271, 0.5638], ["F", "1a", 0.7064, 0.9121, 0.2322], ["F", "1a", 0.9078, 0.3926, 0.0517], ["F", "1a", 0.9153, 0.9011, 0.787], ["F", "1a", 0.9428, 0.0657, 0.4702], ["F", "1a", 0.9361, 0.3789, 0.6839]], "relaxed_in": "r²SCAN", "starting_structure": "a calculated one from the Alexandria database"}, "values": {"sites": {"Sn1": {"isomer_shift_mm_per_s": 3.22, "quadrupole_splitting_mm_per_s": 2.02, "Vzz_1e21_V_per_m2": -24.1, "asymmetry": 0.3, "Vzz_axis": "at 51° to its shortest bond (to F)"}, "Sn2": {"isomer_shift_mm_per_s": 3.43, "quadrupole_splitting_mm_per_s": 2.21, "Vzz_1e21_V_per_m2": -26.2, "asymmetry": 0.35, "Vzz_axis": "at 39° to its shortest bond (to F)"}, "Sn3": {"isomer_shift_mm_per_s": 3.27, "quadrupole_splitting_mm_per_s": 2.03, "Vzz_1e21_V_per_m2": -23.8, "asymmetry": 0.4, "Vzz_axis": "at 45° to its shortest bond (to F)"}}, "mean_isomer_shift_mm_per_s": 3.31}, "ground_state": {"method": "r²SCAN", "program": "dft", "energy_above_hull_meV_per_atom": 66, "magnetic_order": "none"}, "notes_on_the_results": {"notes": ["By Löwdin's projections, Sn1's valence shell holds 1.71 s and 1.18 p electrons, of which the p orbital along the axis of Vzz holds 0.56 electrons, and the two across it 0.31 each on average; Sn2's valence shell holds 1.74 s and 1.13 p electrons, of which the p orbital along the axis of Vzz holds 0.53 electrons, and the two across it 0.30 each on average; Sn3's valence shell holds 1.74 s and 1.14 p electrons, of which the p orbital along the axis of Vzz holds 0.54 electrons, and the two across it 0.30 each on average. These counts move charge from anions to cations, so they compare only between sites with like neighbours, and to about 0.03 electron. In our tests such counts followed large changes of a gradient, but not always those of about 10%. In a few test crystals an s electron was worth about +3.6 mm/s of shift, and a p electron −0.4."]}, "run_times": {"this_property": ["r²SCAN single point with electric field gradients (13 atoms, 192 k-points): 8 s on 16 vCPUs (AMD EPYC).", "r²SCAN single point (13 atoms, 192 k-points): 9 s on 16 vCPUs (AMD EPYC).", "Together these used 4.5 vCPU-minutes."]}}